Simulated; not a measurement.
{"formula": "TlCuHgCl5", "space_group": "C2/c", "property": "electric field gradients and quadrupole couplings", "method": {"name": "r²SCAN+U+rVV10 (U = 3 eV on Cu)", "program": "dft", "known_error": "These runs use the DFT code's usual PAW data, as the ground state did."}, "notes": ["The gradients are for atoms at rest. Vzz is the tensor's principal value of largest size. A coupling is the size of eQVzz/h, for the isotope's tabulated quadrupole moment Q (Stone, IAEA, INDC(NDS)-0833, 2021). A site's number counts its element's sites in the structure's order.", "Spin–orbit coupling is left out, which can move the gradients at and beside Tl and Hg. In our tests it moved some heavy elements' by next to nothing, and Bi's in Bi₂Se₃ by over half.", "We haven't compared a gradient at Tl and Hg with measurement, so the known error doesn't cover it.", "The gradients are those of the magnetic state, whose order, uneven filling of the orbitals or slight distortion can give a site a gradient or an asymmetry that the structure's symmetry forbids. Where it makes a site's atoms differ, the largest is given. An NQR line leaves out the hyperfine field of that order, which would split it.", "The remaining notes are on the crystal's structure and ground state.", "In our tests on five chlorides and bromides, the gap in r²SCAN with a U was up to 1.5 eV too narrow.", "r²SCAN+U+rVV10 can choose the wrong magnetic order, or give one to a crystal that really has none.", "Where Cu is beyond divalent, the gap and the moments can be false: r²SCAN with a U gave both to LaCuO₃, whose films are paramagnetic metals (Wang et al., arXiv:2504.07369, 2025)."], "caution": "The crystal's structure or ground state is in some doubt; see the notes after the results.", "values": {"sites": {"Tl": {"Vzz_1e21_V_per_m2": 6.97, "asymmetry": 0.23}, "Cu": {"Vzz_1e21_V_per_m2": -17.4, "asymmetry": 0.01, "isotope": "63Cu", "quadrupole_coupling_size_MHz": 92.6, "highest_NQR_line_MHz": 46.3}, "Hg": {"Vzz_1e21_V_per_m2": -19.9, "asymmetry": 0.49, "Vzz_axis": "towards a neighbouring Cl", "isotope": "201Hg", "quadrupole_coupling_size_MHz": 186, "highest_NQR_line_MHz": 96.8}, "Cl1": {"Vzz_1e21_V_per_m2": 16.5, "asymmetry": 0.77, "isotope": "35Cl", "quadrupole_coupling_size_MHz": 32.5, "highest_NQR_line_MHz": 17.8}, "Cl2": {"Vzz_1e21_V_per_m2": 11.4, "asymmetry": 0.45, "isotope": "35Cl", "quadrupole_coupling_size_MHz": 22.5, "highest_NQR_line_MHz": 11.6}, "Cl3": {"Vzz_1e21_V_per_m2": 13.0, "asymmetry": 0.39, "isotope": "35Cl", "quadrupole_coupling_size_MHz": 25.6, "highest_NQR_line_MHz": 13.1}}}, "structure": {"cell": {"a": 8.131, "b": 12.455, "c": 9.057, "beta": 112.53}, "sites": [["Tl", "4e", 0, 0.347, 0.25], ["Cu", "4e", 0, 0.6774, 0.25], ["Hg", "4a", 0, 0, 0], ["Cl", "4e", 0, 0.0865, 0.25], ["Cl", "8f", 0.0912, 0.2105, 0.6028], ["Cl", "8f", 0.1572, 0.4358, 0.9474]], "relaxed_in": "r²SCAN+U+rVV10 (U = 3 eV on Cu)", "starting_structure": "a calculated one from the Alexandria database"}, "ground_state": {"method": "r²SCAN+U+rVV10", "program": "dft", "energy_above_hull_meV_per_atom": 77, "magnetic_order": "antiferromagnetic"}, "notes_on_the_results": {"notes": ["The remaining notes are on the crystal's structure and ground state.", "The electrons with a U may settle in several states, and this is the lowest that a search found in this cell."]}, "run_times": {"this_property": ["r²SCAN+U+rVV10 single point with electric field gradients (16 atoms, 100 k-points, spin-polarised): 5.4 min on 4 vCPUs (Intel Xeon)."]}}